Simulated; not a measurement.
{"formula": "CuAs2O4", "space_group": "P4_2/mbc", "property": "relaxed structure and ground state", "method": {"name": "PBE0", "program": "dft", "in_general": "The crystal is relaxed with density functional theory in a plane-wave PAW code, using PBE0, a hybrid functional with a quarter of exact exchange, with spin. DFT starts from a learned potential's guess (PET-MAD or PET-OMat) where that lies near the starting structure, and from the starting structure too where the guess goes far. A few collinear magnetic orders are tried wherever a moment survives, and the relaxation keeps the starting symmetry unless such an order lowers it. All this is at 0 K, for perfectly ordered crystals, without zero-point energy, spin–orbit coupling, a Hubbard U or long-range dispersion forces. Here r²SCAN relaxes each crystal first and searches its magnetic orders. PBE0 then relaxes it again on a coarser k-mesh, and its energy is corrected to the usual mesh by the change that r²SCAN shows between the two. In HSE06, where we tested it, that leaves an error of about 2 meV per atom in an insulator, and up to 20 in a metal. Where both functionals give a crystal no moments and a gap of over 0.15 eV, and r²SCAN shows that the coarser mesh displaces its structure, that is corrected in the same way."}, "structure": {"cell": {"a": 8.856, "c": 5.561}, "sites": [["Cu", "4d", 0, 0.5, 0.25], ["As", "8h", 0.1571, 0.2084, 0], ["O", "8g", 0.2112, 0.7112, 0.25], ["O", "8h", 0.1155, 0.4028, 0]], "relaxed_in": "PBE0", "starting_structure": "a measured one from the Crystallography Open Database", "before_relaxation": {"space_group": "P4_2/mbc", "cell": {"a": 8.592, "c": 5.573}, "sites": [["Cu", "4d", 0, 0.5, 0.25], ["As", "8h", 0.1613, 0.2008, 0], ["O", "8g", 0.2034, 0.7034, 0.25], ["O", "8h", 0.1246, 0.4029, 0]]}}, "values": {"volume_Å3_per_atom": 15.58, "density_g_per_cm3": 4.22, "formation_energy_eV_per_atom": -1.096, "band_gap_eV": 4.2, "least_direct_gap_eV": 4.42, "magnetic_order": "ferromagnetic", "net_spin_moment_μB_per_formula_unit": 1.0, "largest_atomic_spin_moment_μB": 0.76}, "measured": ["Measured at an unlisted temperature: a = 8.592 Å and c = 5.573 Å (Pertlik, Mineralogy and Petrology, 1975; COD 9009582). The relaxed volume is 6.0% larger. In the measured cell, the relaxed fractional coordinates put every atom within 0.10 Å of its measured place."], "notes_on_the_results": {"notes": ["Relaxed CuAs₂O₄: space group P4_2/mbc, 28 atoms in the primitive cell, 15.58 Å³ per atom, 4.22 g/cm³", "Neighbours: Cu has 6 O (4 at 1.93 and 2 at 2.64 Å) [CuO₄ square]. As has 3 O (1 at 1.76 and 2 at 1.82 Å) [AsO₃ trigonal pyramid]. O1 has 2 As at 1.82 Å (127° apart) and 1 Cu at 2.64 Å. O2 has 1 As at 1.76 Å and 2 Cu at 1.93 Å. The shortest Cu–Cu distance is 2.78 Å.", "The strongest bonds, judged by their lengths, form chains, and the shortest contact between those is Cu–O at 2.64 Å.", "Formation energy: −1.096 eV per atom, from fcc Cu (space group Fm-3m), grey As (space group R-3m) and O₂ molecules.", "Magnetism: undecided, since PBE0 can't rank its best parallel and opposed orders. The results here are for the one that is ferromagnetic, with a net moment of 1.00 μB per formula unit (μ₀M = 0.107 T). The moments within atomic spheres, whose radii are about 0.4 of each atom's shortest bond and so grow with it, are Cu 0.76, O2 0.11 μB. r²SCAN searched the magnetic orders from 11 collinear starts, and its best with opposed spins was then relaxed in PBE0 too. In PBE0 that lies 0.1 meV per Cu above parallel spins, which is too little to rank them. In r²SCAN itself, the best order with opposed spins lies 1.0 meV per Cu above parallel spins.", "r²SCAN had relaxed the crystal to 14.93 Å³ per atom.", "Band gap (PBE0): 4.20 eV, indirect, from M to A. Both edges belong to the minority spin. The least direct gap within one spin is 4.42 eV, at M. On this structure r²SCAN's gap is 1.58 eV, and its least direct gap within one spin is 1.68 eV."]}, "run_times": {"this_calculation": ["r²SCAN single point, 9 runs: from 21 s (28 atoms, 8 k-points, spin-polarised) to 43 s (28 atoms, 24 k-points, spin-polarised) on 4 vCPUs (Intel Xeon), summing to 5.0 min.", "r²SCAN single point, 7 runs (spin-polarised): from 9 s (56 atoms, 8 k-points, light settings) to 37 s (56 atoms, 63 k-points) on 16 vCPUs, summing to 2.1 min.", "r²SCAN relaxation, 5 runs (spin-polarised): from 14 s (28 atoms, 128 k-points, 2 steps) to 90 s (56 atoms, 64 k-points, 6 steps) on 16 vCPUs, summing to 3.1 min.", "PBE0 single point (28 atoms, 8 k-points, spin-polarised): 37 s on 16 vCPUs (Intel Xeon).", "PBE0 single point (56 atoms, 4 k-points, spin-polarised): 68 s on 32 vCPUs (Intel Xeon).", "PBEsol+U single point, 4 runs (spin-polarised): from 19 s (28 atoms, 8 k-points) to 35 s (56 atoms, 4 k-points) on 4 vCPUs (Intel Xeon), summing to 1.9 min.", "PBEsol+U search for the lowest filling of the orbitals, 2 runs (spin-polarised, light settings): 2.1 min (56 atoms, 4 k-points) and 4.4 min (28 atoms, 8 k-points) on 4 vCPUs (Intel Xeon).", "PBE0 single point (28 atoms, 8 k-points, spin-polarised): 2.3 min on 16 vCPUs (Intel Xeon).", "PBE0 single point (56 atoms, 4 k-points, spin-polarised): 8.7 min on 32 vCPUs (AMD EPYC).", "PBE0 relaxation (28 atoms, 8 k-points, spin-polarised, 6 steps): 2.5 min on 16 vCPUs (Intel Xeon).", "PBE0 relaxation (56 atoms, 4 k-points, spin-polarised, 6 steps): 3.9 min on 32 vCPUs (Intel Xeon).", "r²SCAN single point with band energies, 3 runs (28 atoms, 90 k-points, spin-polarised): from 18 s (bands at 25 k-points) to 22 s (bands at 6 k-points) on 16 vCPUs, summing to 59 s.", "PBE0 single point with band energies (28 atoms, 16 k-points, bands at 1 k-point, spin-polarised): 84 s on 16 vCPUs (Intel Xeon).", "Together these used 12 vCPU-hours."]}}